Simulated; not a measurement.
{"formula": "Sr4CoTiO8", "space_group": "Cmmm", "property": "relaxed structure and formation energy", "method": {"name": "r²SCAN+U (U = 2.3 eV on Co and 1.4 eV on Ti)", "program": "dft", "known_error": "On oxides and halides with a U in our tests, it missed measured formation enthalpies by 0.03 eV per atom and volumes by 1% on average. Its competing phases and elements may have used any of our builds. Put on one zero, their energies agreed within 0.13 meV per atom in nine of ten, but about one magnetic run in fifty ended in another state."}, "notes": ["The hull is built from a list of measured and predicted phases of these elements, in the same method. Most of those were relaxed by a learned potential and then loosely by DFT, which in a few left the potential's cell as it was.", "The energies of the metals with a U, and of O₂, F₂ and Cl₂, each have a shift that is fitted to measured formation enthalpies.", "A label such as Sr1 counts that element's sites, in the structure's order.", "The formation energy is relative to fcc Sr (ferromagnetic in r²SCAN, unlike the real metal; the moments lower that metal by about 8 meV per Sr atom), Co's fitted energy, Ti's fitted energy and O₂'s fitted energy.", "Our list of phases has no other structure of this formula, so none was compared.", "Its gap is called direct or indirect in the zone of the magnetic cell, which is twice as large as the crystal's primitive cell and folds its bands.", "In our tests on oxides, the gap in r²SCAN with a U missed measured ones by 0.5 eV on average, and was about as often too wide as too narrow.", "r²SCAN+U can choose the wrong magnetic order, or give one to a crystal that really has none."], "caution": "Some of these results are doubtful; see the notes after them.", "structure": {"cell": {"a": 5.403, "b": 12.521, "c": 5.396}, "sites": [["Sr", "4i", 0, 0.3554, 0], ["Sr", "4j", 0, 0.1436, 0.5], ["Co", "2a", 0, 0, 0], ["Ti", "2c", 0.5, 0, 0.5], ["O", "4i", 0, 0.1541, 0], ["O", "4j", 0, 0.3417, 0.5], ["O", "8o", 0.2459, 0, 0.2449]], "relaxed_in": "r²SCAN+U (U = 2.3 eV on Co and 1.4 eV on Ti)", "before_relaxation": {"source": "a guess, made by putting other elements into another crystal's structure, and relaxing or resizing it with learned potentials", "space_group": "Cmmm", "cell": {"a": 5.403, "b": 12.518, "c": 5.395}, "sites": [["Sr", "4i", 0, 0.356, 0], ["Sr", "4j", 0, 0.1431, 0.5], ["Co", "2a", 0, 0, 0], ["Ti", "2c", 0.5, 0, 0.5], ["O", "4i", 0, 0.1539, 0], ["O", "4j", 0, 0.3411, 0.5], ["O", "8o", 0.2457, 0, 0.2443]]}}, "values": {"formation_energy_eV_per_atom": -2.828, "energy_above_hull_meV_per_atom": 0, "band_gap_eV": 1.56, "gap_is_direct": true, "least_direct_gap_eV": 1.56, "density_g_per_cm3": 5.33, "volume_Å3_per_atom": 13.04, "magnetic_order": "antiferromagnetic", "kind_of_order_is_decided_in_this_method": true, "net_moment_μB_per_formula_unit": 0.0, "dimensions_of_bonding": 3, "is_polar": false, "nearest_neighbours_Å": {"Co–O": 1.87, "Ti–O": 1.94, "Sr–O": 2.48}, "neighbours": {"Sr1 and Sr2": "9 O at 2.48 to 2.71 Å", "Co": "6 O (4 at 1.87 and 2 at 1.93 Å) [CoO₆ octahedron]", "Ti": "6 O (4 at 1.94 and 2 at 1.98 Å) [TiO₆ octahedron]", "O1": "1 Co at 1.93 Å and 5 Sr (1 at 2.52 and 4 at 2.70 Å)", "O2": "1 Ti at 1.98 Å and 5 Sr (1 at 2.48, 2 at 2.70 and 2 at 2.71 Å)", "O3": "1 Co at 1.87 Å, 1 Ti at 1.94 Å (Co–O–Ti 180°) and 4 Sr at 2.63 Å"}, "shortest_distances_of_other_pairs_Å": {"Sr–Co": 3.24, "Sr–Ti": 3.24, "Sr–Sr": 3.6, "Co–Ti": 3.82}, "lowest_mixture_of_other_formulas": [{"formula": "Sr2TiO4", "space_group": "I4/mmm", "share_of_atoms": 0.5, "formation_energy_eV_per_atom": -3.37, "structure_is_from": "the Materials Project"}, {"formula": "Sr6Co5O15", "space_group": "R3", "share_of_atoms": 0.371, "formation_energy_eV_per_atom": -2.112, "structure_is_from": "the Materials Project"}, {"formula": "SrO", "space_group": "Fm-3m", "share_of_atoms": 0.086, "formation_energy_eV_per_atom": -3.05, "structure_is_from": "the Materials Project"}, {"formula": "SrO2", "space_group": "C2/c", "share_of_atoms": 0.043, "formation_energy_eV_per_atom": -2.196, "structure_is_from": "OQMD"}], "energy_above_that_mixture_meV_per_atom": -3}, "notes_on_the_results": {"notes": ["A learned potential took the relaxation's first steps, and DFT finished it. Its relaxation looked for no distortion of lower symmetry, except any that an order of spins or orbitals brings. A separate calculation of its harmonic phonons, in the same method, gave an imaginary mode. That may mean that the crystal would distort at 0 K, but in a metal or a magnet it can also be only an error of that calculation. These values are for the structure as given.", "Through its 9 O, Sr1 shares faces with 5 Sr, 2 Co and 2 Ti, edges with 4 Sr, and corners with 8 Sr and 1 Co. Through its 9 O, Sr2 shares faces with 5 Sr, 2 Co and 2 Ti, edges with 4 Sr, and corners with 8 Sr and 1 Ti. Through its 6 O, Co shares faces with 8 Sr, and corners with 2 Sr and 4 Ti. Through its 6 O, Ti shares faces with 8 Sr, and corners with 2 Sr and 4 Co.", "The SrO₂ in the mixture lies 9 meV per atom below a measured form, which is in space group I4/mmm (COD 1010114).", "The relaxed crystal is itself among the listed phases, one built by analogy with a form of Sr₄CoNbO₈.", "Occupations of the d shells' natural orbitals, out of 1 for each spin, with U = 2.3 eV on Co and 1.4 eV on Ti: Co, majority 1.00 × 2, 0.99, 0.57, 0.49 and minority 0.99 × 2, 0.44, 0.37, 0.22; Ti, 0.30, 0.27, 0.20, 0.19 × 2 in both spins.", "The electrons with a U may settle in several states, and this is the lowest that a search found in this cell. The orbitals with a U have less symmetry than the starting structure, and the atoms were free to follow."]}, "run_times": {"relaxation_and_ground_state": ["The learned potential PET-OMat, first guess at the structure, which DFT may not use (14 atoms): 12 s on 4 vCPUs (AMD EPYC).", "r²SCAN+U single point, 21 runs: from 9 s (14 atoms, 36 k-points, light settings) to 37 s (14 atoms, 75 k-points, spin-polarised) on 4 vCPUs (AMD EPYC), summing to 8.0 min.", "r²SCAN+U single point, 8 runs (spin-polarised, light settings): from 8 s (28 atoms, 24 k-points) to 32 s (28 atoms, 48 k-points) on 16 vCPUs (AMD EPYC), summing to 2.0 min.", "r²SCAN+U search for the lowest filling of the orbitals, 3 runs (spin-polarised, light settings): from 52 s (28 atoms, 12 k-points) to 5.7 min (14 atoms, 3×3×3 k-mesh) on 4 vCPUs (AMD EPYC), summing to 11 min.", "r²SCAN+U single point (14 atoms, 75 k-points, spin-polarised): 30 s on 4 vCPUs (AMD EPYC).", "r²SCAN+U relaxation, 9 runs (spin-polarised): from 12 s (14 atoms, 200 k-points, 2 steps) to 67 s (28 atoms, 48 k-points, 8 steps) on 16 vCPUs (AMD EPYC), summing to 5.0 min.", "r²SCAN+U single point with band energies, 2 runs (28 atoms, 120 k-points, spin-polarised): 31 s (bands at 10 k-points) and 51 s (bands at 62 k-points) on 16 vCPUs (AMD EPYC).", "Together these used 3.6 vCPU-hours."]}}